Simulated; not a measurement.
{"formula": "Ca7Al3N2", "space_group": "Cmmm", "property": "optical response and colour of a metal", "method": {"name": "r²SCAN", "program": "dft", "known_error": "In our tests on 21 metals, its reflectance near 633 nm missed the measured one by 4 percentage points in the median, but by 19 to 28 in copper, TiN and AuAl₂, and in an earlier test by 38 in VN."}, "notes": ["The spectrum is that of independent particles, without local fields or spin–orbit coupling. The free electrons' damping isn't calculated, but taken as 0.1 eV. The transitions between bands are smeared by 0.1 eV, and their lifetimes, which would smooth peaks and dips, are left out.", "A reflectance is a flat surface's at normal incidence, and the colour is that of its mirror reflection in daylight. They and ε are means over polarisations. The film is free-standing and has that mean ε, and the sunlight is AM1.5G. The sphere is far smaller than the wavelength, and a value for a range is a mean over photon energy. The dip is the lowest clear local minimum from 390 to 750 nm, and its place is only rough.", "The lowest plasmon is taken as the first energy at which ε₁ rises through zero with an ε₂ under 2, or under 5 if that zero is sharp. The strongest peak of energy loss can lie far higher. Over 8 eV ε₁ often grazes zero, so the plasmon can be many eV wide, and another zero could have counted. Its energy hasn't been tested against measurement."], "structure": {"cell": {"a": 4.781, "b": 24.349, "c": 4.916}, "sites": [["Ca", "2a", 0, 0, 0], ["Ca", "4i", 0, 0.1978, 0], ["Ca", "4i", 0, 0.3994, 0], ["Ca", "4j", 0, 0.101, 0.5], ["Al", "2c", 0.5, 0, 0.5], ["Al", "4j", 0, 0.2828, 0.5], ["N", "4i", 0, 0.103, 0]], "relaxed_in": "r²SCAN", "starting_structure": "a calculated one, made by putting other elements into a structure from the Materials Project or the Crystallography Open Database and relaxing it with the learned potential PET-OMat"}, "values": {"unscreened_plasma_energy_of_free_electrons_eV": 3.12, "least_unscreened_plasma_energy_over_polarisations_eV": 2.47, "polarisation_of_plasmon_and_onset": "along c", "lowest_plasmon_eV": 10.77, "interband_onset_eV": null, "reflectance_percent": {"450 nm": 40, "550 nm": 37, "633 nm": 33, "650 nm": 34}, "permittivity_at_633_nm": {"ε1": 5.5, "ε2": 9.1}, "dip_in_reflectance": {"wavelength_nm": 620, "reflectance_percent": 33}, "interband_ε2": {"0.5 eV": 5.1, "0.75 eV": 6.5, "1 eV": 7.0, "1.25 eV": 5.9, "1.5 eV": 6.8, "2 eV": 8.9, "3 eV": 13, "5 eV": 3.9}, "colour_CIELAB": {"L*": 67, "a*": -3, "b*": -6, "C*": 6}, "sunlight_absorbed_by_an_opaque_piece_percent": 60, "daylight_through_a_10_nm_film_percent": 39, "width_of_hyperbolic_range_eV": 0.0, "absorption_of_a_small_sphere_in_water_um2_per_um3": {"400 to 700 nm": 15, "700 to 1350 nm": 9.0}, "mean_interband_ε2_from_800_to_2500_nm": 6.3}, "ground_state": {"method": "r²SCAN", "program": "dft", "energy_above_hull_meV_per_atom": 27, "magnetic_order": "none"}, "notes_on_the_results": {"notes": ["The free electrons' plasma energy is 3.12 eV (3.3 along a, 2.5 along b and 3.5 along c). The plasmon is given for light polarised along c, where the crystal conducts best. That polarisation's ε₁ first rises through zero at 1.03 eV, but with an ε₂ of 5.8 that is too damped to count as a plasmon. The lowest zero that is sharp, or has little loss, is the plasmon at 10.77 eV. By axis, the lowest plasmons are: 7.66 eV (a zero at 0.75 eV is too damped) along a, none under 8 eV (a zero at 0.79 eV is too damped) along b and none under 8 eV (a zero at 1.03 eV is too damped) along c.", "Up to 8 eV, the mean ε₂ of the transitions between bands has local peaks of 8.2 at 0.9 eV and 15 at 2.9 eV. For light polarised along c, the ε₂ of the transitions between bands is already over 1 at 0.3 eV, the lowest energy that is looked at, so no onset is given. A clear window, in which it stays under 1 just above the plasmon, is looked for only where the plasmon lies under 5 eV.", "At 633 nm, by axis, ε is 6.0 + 13i along a, 6.3 + 9.6i along b and 4.2 + 4.4i along c. Depending on the polarisation, it reflects 42% along a, 35% along b and 22% along c, a contrast of 20 points.", "Between 0.5 and 5 eV, a small sphere of it in water absorbs with its most prominent peak at 1.32 eV, where its cross-section for each volume is 10 μm² per μm³ and ε is −0.60 + 6.2i for the polarisation that absorbs most. By 5 eV that cross-section has risen further, to 107. The sphere's plasmon needs ε₁ near −3.5 and a small ε₂.", "From 0.75 eV to 1.35 eV, ε₁ is negative for one polarisation and positive for another, and that is the widest of several such stretches. But to count as hyperbolic it has to be larger in size than ε₂ in both, and no such range is 0.05 eV wide. Within that stretch it comes nearest at 0.91 eV, where ε is −0.80 + 18i along a, 3.4 + 4.1i along b and −4.6 + 5.9i along c."]}, "run_times": {"this_property": ["r²SCAN single point with independent-particle optics (12 atoms, 243 k-points, 161 bands, k·p interpolation between the k-points): 2.3 min on 4 vCPUs (AMD EPYC)."]}}